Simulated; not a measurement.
{"formula": "PtSb2", "space_group": "Pa-3", "property": "relaxed structure and ground state", "method": {"name": "rVV10", "program": "VASP 6.6.1", "in_general": "The crystal is relaxed with density functional theory in VASP, a plane-wave PAW code, using rVV10, a nonlocal van der Waals functional, with spin. DFT starts from a learned potential's guess (PET-MAD or PET-OMat) where that lies near the starting structure, and from the starting structure too where the guess goes far. A few collinear magnetic orders are tried wherever a moment survives, and the relaxation keeps the starting symmetry unless such an order lowers it. All this is at 0 K, for perfectly ordered crystals, without zero-point energy, spin–orbit coupling or a Hubbard U. VASP gives the energies, forces and stresses, and our own optimiser moves the atoms and the cell, with the stress corrected for the finite cutoff."}, "structure": {"cell": {"a": 6.639}, "sites": [["Pt", "4a", 0, 0, 0], ["Sb", "8c", 0.3752, 0.3752, 0.3752]], "relaxed_in": "rVV10", "starting_structure": "a measured one from the Crystallography Open Database", "before_relaxation": {"space_group": "Pa-3", "cell": {"a": 6.442}, "sites": [["Pt", "4a", 0, 0, 0], ["Sb", "8c", 0.3753, 0.3753, 0.3753]]}}, "values": {"volume_Å3_per_atom": 24.38, "density_g_per_cm3": 9.96, "formation_energy_eV_per_atom": -0.41, "band_gap_eV": 0.0, "magnetic_order": "none"}, "measured": ["Measured at an unlisted temperature: a = 6.442 Å (Zeitschrift für anorganische und allgemeine Chemie, 1994; COD 9012348). The relaxed volume is 9.5% larger. In the measured cell, the relaxed fractional coordinates put every atom within 0.01 Å of its measured place."], "notes_on_the_results": {"notes": ["Relaxed PtSb₂: space group Pa-3, 12 atoms in the primitive cell, 24.38 Å³ per atom, 9.96 g/cm³", "Neighbours: Pt has 6 Sb at 2.75 Å [octahedron, angles 85 to 95°]. Sb has 3 Pt at 2.75 Å and 1 Sb at 2.87 Å.", "Formation energy: −0.410 eV per atom, from fcc Pt (space group Fm-3m) and rhombohedral Sb (space group R-3m).", "Magnetism: no moments. No lower state came from starting with parallel spins.", "Band gap (rVV10): none, as the valence and conduction bands overlap, by at least 0.38 eV. The density of states at the Fermi level, averaged over about 0.1 eV, is 0.15 per eV per atom."]}, "run_times": {"this_calculation": ["VASP, rVV10 single point, 4 runs (12 atoms): from 59 s (3×3×3 k-mesh, spin-polarised, light settings) to 2.9 min (250 k-points) on 16 vCPUs, summing to 6.3 min.", "The learned potential PET-OMat, finite-difference Hessian to precondition DFT's relaxation (12 atoms): 9 s on 4 vCPUs (AMD EPYC).", "VASP, rVV10 relaxation (12 atoms, 5×5×5 k-mesh, 3 steps): 2.6 min on 16 vCPUs (AMD EPYC).", "VASP, rVV10 single point with band energies (12 atoms, 250 k-points, bands at 181 k-points): 8.8 min on 16 vCPUs (AMD EPYC).", "Together these used 4.7 vCPU-hours."]}}